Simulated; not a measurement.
{"formula": "MgGaGe", "space_group": "R-3m", "property": "electric field gradients and quadrupole couplings", "method": {"name": "r²SCAN", "program": "dft", "known_error": "In our tests on 74 crystals, 83 quadrupole couplings of various elements lay typically 10% from the measured ones, and within 25% four times in five, though small ones can be far off."}, "notes": ["The gradients are for atoms at rest. Vzz is the tensor's principal value of largest size. A coupling is the size of eQVzz/h, for the isotope's tabulated quadrupole moment Q (Stone, IAEA, INDC(NDS)-0833, 2021)."], "caution": "Some of these results are doubtful; see the notes after them.", "structure": {"cell": {"a": 4.686, "c": 19.811}, "sites": [["Mg", "6c", 0, 0, 0.1153], ["Ga", "6c", 0, 0, 0.3811], ["Ge", "6c", 0, 0, 0.2529]], "relaxed_in": "r²SCAN", "starting_structure": "a calculated one from the Alexandria database"}, "values": {"sites": {"Mg": {"Vzz_1e21_V_per_m2": -0.05, "asymmetry": 0.0, "isotope": "25Mg", "quadrupole_coupling_size_MHz": 0.236, "highest_NQR_line_MHz": 0.071}, "Ga": {"Vzz_1e21_V_per_m2": -2.48, "asymmetry": 0.0, "Vzz_axis": "along c (towards a neighbouring Ge)", "isotope": "69Ga", "quadrupole_coupling_size_MHz": 10.3, "highest_NQR_line_MHz": 5.13}, "Ge": {"Vzz_1e21_V_per_m2": -8.02, "asymmetry": 0.0, "isotope": "73Ge", "quadrupole_coupling_size_MHz": 38.0, "highest_NQR_line_MHz": 6.33}}}, "ground_state": {"method": "r²SCAN", "program": "dft", "energy_above_hull_meV_per_atom": 127, "magnetic_order": "none"}, "notes_on_the_results": {"notes": ["By Löwdin's projections, Ga's p orbital along the axis of Vzz holds 0.64 electrons, and the two across it 0.66 each on average. These counts move charge from anions to cations, so they compare only between sites with like neighbours, and to about 0.03 electron. In our tests an imbalance of under 0.2 electron followed the gradient poorly.", "At Mg and Ge, a coarser mesh of k-points may change the gradient by up to a quarter, or by 0.04 × 10²¹ V/m² where it is small."]}, "run_times": {"this_property": ["r²SCAN single point with electric field gradients (6 atoms, 4,000 k-points): 6 s on 16 vCPUs (AMD EPYC).", "r²SCAN single point with electric field gradients (6 atoms, 1,568 k-points): 20 s on 4 vCPUs (AMD EPYC).", "r²SCAN single point (6 atoms, 864 k-points): 25 s on 4 vCPUs (Intel Xeon).", "Together these used 4.6 vCPU-minutes."]}}